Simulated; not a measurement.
{"formula": "Ti5Ga3", "space_group": "P6_3/mcm", "property": "shifts of the vibrations at Γ with pressure", "method": {"name": "harmonic modes at Γ, from force constants by displacements in r²SCAN, in cells with 2% less and more volume, with the shape and atoms relaxed, in the same magnetic order", "program": "The DFT code, with our own scripts for the modes and their slopes", "known_error": "In our only test on a metal, Sb, the slope was nearly twice the measured one, while in 14 insulators without moments, half of 62 measured slopes, all under 10 cm⁻¹ per GPa, were met within 0.4."}, "notes": ["A Grüneisen parameter is −d ln ν/d ln V, and a slope is that times the frequency over the bulk modulus, both at zero pressure and 0 K.", "In our tests, two codes' Grüneisen parameters differed by up to 0.15 for lines above 170 cm⁻¹, and mostly by up to 0.4 for those from 90 to 150, and none under 90 was compared. For a line near 90 cm⁻¹ that pressure softens fast, they were −5.9 and −4.4.", "In our tests on 20 non-magnetic metals in r²SCAN, 1.5 times the k-points along each axis changed the highest line's Grüneisen parameter by 3% or less in 18, and by 10 and 14% in the other two.", "The k-points can move a metal's low modes far: in our tests a denser mesh raised one by half in one metal, and made a large imaginary one real in another.", "The remaining notes are on the crystal's structure and ground state.", "A real form can lie above another if it is made at high pressure or temperature. DFT can also misrank two forms, as r²SCAN puts rutile above anatase, and hcp Co above bcc.", "r²SCAN can give a metal moments that are too large, or that the real one lacks, and can choose the wrong order."], "caution": "Some of these results are doubtful; see the notes after them.", "structure": {"cell": {"a": 7.572, "c": 5.303}, "sites": [["Ti", "4d", "1/3", "2/3", 0], ["Ti", "6g", 0.239, 0, 0.25], ["Ga", "6g", 0.6059, 0, 0.25]], "relaxed_in": "r²SCAN", "starting_structure": "a calculated one from the Materials Project"}, "values": {"highest_mode_slope_cm-1_per_GPa": 4.2, "highest_mode_gruneisen_parameter": 1.63, "least_gruneisen_parameter_of_modes_from_50_cm-1": -0.4, "modes": [{"frequency_cm-1": 66, "symmetry": "E1g", "allowed_in": "Raman", "gruneisen_parameter": -0.4, "slope_cm-1_per_GPa": -0.2, "kinetic_energy_and_motion": "Ga 64%, Ti 36%"}, {"frequency_cm-1": 127, "symmetry": "E2u", "allowed_in": "neither Raman nor infrared", "gruneisen_parameter": 1.3, "slope_cm-1_per_GPa": 1.4, "kinetic_energy_and_motion": "Ga 71%, Ti 29%"}, {"frequency_cm-1": 128, "symmetry": "E2g", "allowed_in": "Raman", "gruneisen_parameter": 1.1, "slope_cm-1_per_GPa": 1.1, "kinetic_energy_and_motion": "Ga 62%, Ti 38%"}, {"frequency_cm-1": 136, "symmetry": "B2g", "allowed_in": "neither Raman nor infrared", "gruneisen_parameter": 1.4, "slope_cm-1_per_GPa": 1.6, "kinetic_energy_and_motion": "Ga 76%, Ti 24%"}, {"frequency_cm-1": 140, "symmetry": "E1u", "allowed_in": "infrared", "gruneisen_parameter": 1.3, "slope_cm-1_per_GPa": 1.4, "kinetic_energy_and_motion": "Ti 56%, Ga 44%"}, {"frequency_cm-1": 156, "symmetry": "B1u", "allowed_in": "neither Raman nor infrared", "gruneisen_parameter": 1.4, "slope_cm-1_per_GPa": 1.7, "kinetic_energy_and_motion": "Ga 64%, Ti 36%"}, {"frequency_cm-1": 156, "symmetry": "E2g", "allowed_in": "Raman", "gruneisen_parameter": 1.2, "slope_cm-1_per_GPa": 1.4, "kinetic_energy_and_motion": "Ti 87%"}, {"frequency_cm-1": 160, "symmetry": "A2g", "allowed_in": "neither Raman nor infrared", "gruneisen_parameter": 0.8, "slope_cm-1_per_GPa": 1.0, "kinetic_energy_and_motion": "Ga 69%, Ti 31%"}, {"frequency_cm-1": 161, "symmetry": "E1g", "allowed_in": "Raman", "gruneisen_parameter": 1.3, "slope_cm-1_per_GPa": 1.7, "kinetic_energy_and_motion": "Ti 97%"}, {"frequency_cm-1": 168, "symmetry": "A1g", "allowed_in": "Raman", "gruneisen_parameter": 1.5, "slope_cm-1_per_GPa": 2.0, "kinetic_energy_and_motion": "Ga 66%, Ti 34%"}, {"frequency_cm-1": 169, "symmetry": "A2u", "allowed_in": "infrared", "gruneisen_parameter": 1.4, "slope_cm-1_per_GPa": 1.9, "kinetic_energy_and_motion": "Ti 74%, Ga 26%"}, {"frequency_cm-1": 184, "symmetry": "E1u", "allowed_in": "infrared", "gruneisen_parameter": 1.52, "slope_cm-1_per_GPa": 2.2, "kinetic_energy_and_motion": "Ti 64%, Ga 36%"}, {"frequency_cm-1": 185, "symmetry": "B2u", "allowed_in": "neither Raman nor infrared", "gruneisen_parameter": 1.34, "slope_cm-1_per_GPa": 2.0, "kinetic_energy_and_motion": "Ga 67%, Ti 33%"}, {"frequency_cm-1": 189, "symmetry": "E2g", "allowed_in": "Raman", "gruneisen_parameter": 1.47, "slope_cm-1_per_GPa": 2.2, "kinetic_energy_and_motion": "Ga 57%, Ti 43%"}, {"frequency_cm-1": 198, "symmetry": "E2u", "allowed_in": "neither Raman nor infrared", "gruneisen_parameter": 2.02, "slope_cm-1_per_GPa": 3.2, "kinetic_energy_and_motion": "Ti 80%, Ga 20%"}, {"frequency_cm-1": 208, "symmetry": "B2g", "allowed_in": "neither Raman nor infrared", "gruneisen_parameter": 2.44, "slope_cm-1_per_GPa": 4.1, "kinetic_energy_and_motion": "Ti 76%, Ga 24%"}, {"frequency_cm-1": 215, "symmetry": "B1g", "allowed_in": "neither Raman nor infrared", "gruneisen_parameter": 1.25, "slope_cm-1_per_GPa": 2.2, "kinetic_energy_and_motion": "Ti 100%"}, {"frequency_cm-1": 235, "symmetry": "B1u", "allowed_in": "neither Raman nor infrared", "gruneisen_parameter": 1.76, "slope_cm-1_per_GPa": 3.3, "kinetic_energy_and_motion": "Ti 70%, Ga 30%"}, {"frequency_cm-1": 238, "symmetry": "A1g", "allowed_in": "Raman", "gruneisen_parameter": 1.71, "slope_cm-1_per_GPa": 3.3, "kinetic_energy_and_motion": "Ti 66%, Ga 34%"}, {"frequency_cm-1": 238, "symmetry": "A2u", "allowed_in": "infrared", "gruneisen_parameter": 1.33, "slope_cm-1_per_GPa": 2.5, "kinetic_energy_and_motion": "Ti 72%, Ga 28%"}, {"frequency_cm-1": 240, "symmetry": "E2u", "allowed_in": "neither Raman nor infrared", "gruneisen_parameter": 1.35, "slope_cm-1_per_GPa": 2.6, "kinetic_energy_and_motion": "Ti 91%"}, {"frequency_cm-1": 252, "symmetry": "E1g", "allowed_in": "Raman", "gruneisen_parameter": 1.47, "slope_cm-1_per_GPa": 3.0, "kinetic_energy_and_motion": "Ti 67%, Ga 33%"}, {"frequency_cm-1": 259, "symmetry": "E2g", "allowed_in": "Raman", "gruneisen_parameter": 1.65, "slope_cm-1_per_GPa": 3.4, "kinetic_energy_and_motion": "Ti 62%, Ga 38%"}, {"frequency_cm-1": 275, "symmetry": "B2u", "allowed_in": "neither Raman nor infrared", "gruneisen_parameter": 1.55, "slope_cm-1_per_GPa": 3.4, "kinetic_energy_and_motion": "Ti 67%, Ga 33%"}, {"frequency_cm-1": 276, "symmetry": "E1u", "allowed_in": "infrared", "gruneisen_parameter": 1.81, "slope_cm-1_per_GPa": 4.0, "kinetic_energy_and_motion": "Ti 65%, Ga 35%"}, {"frequency_cm-1": 283, "symmetry": "A2g", "allowed_in": "neither Raman nor infrared", "gruneisen_parameter": 1.22, "slope_cm-1_per_GPa": 2.8, "kinetic_energy_and_motion": "Ti 97%"}, {"frequency_cm-1": 289, "symmetry": "B1u", "allowed_in": "neither Raman nor infrared", "gruneisen_parameter": 1.72, "slope_cm-1_per_GPa": 4.0, "kinetic_energy_and_motion": "Ti 94%"}, {"frequency_cm-1": 290, "symmetry": "E2g", "allowed_in": "Raman", "gruneisen_parameter": 1.49, "slope_cm-1_per_GPa": 3.5, "kinetic_energy_and_motion": "Ti 71%, Ga 29%"}, {"frequency_cm-1": 291, "symmetry": "E1u", "allowed_in": "infrared", "gruneisen_parameter": 1.48, "slope_cm-1_per_GPa": 3.5, "kinetic_energy_and_motion": "Ti 61%, Ga 39%"}, {"frequency_cm-1": 319, "symmetry": "A2g", "allowed_in": "neither Raman nor infrared", "gruneisen_parameter": 1.63, "slope_cm-1_per_GPa": 4.2, "kinetic_energy_and_motion": "Ti 73%, Ga 27%"}], "bulk_modulus_GPa": 125, "percent_change_of_axes_for_1_percent_of_volume": {"a": 0.3, "c": 0.39}}, "ground_state": {"method": "r²SCAN", "program": "dft", "energy_above_hull_meV_per_atom": 26, "magnetic_order": "ferromagnetic"}, "notes_on_the_results": {"notes": ["If it's really a metal, free electrons largely hide the infrared lines.", "A separate calculation of its harmonic spectrum, by frozen waves, found no imaginary mode at its own wavevectors.", "The remaining notes are on the crystal's structure and ground state.", "The crystal lies 26 meV per atom above another structure of this formula, one from the Materials Project in space group I4/mcm."]}, "run_times": {"this_property": ["r²SCAN relaxation in a fixed cell, 5 runs (16 atoms, 490 k-points, spin-polarised): from 25 s (1 step) to 47 s (3 steps) on 16 vCPUs (AMD EPYC), summing to 3.3 min.", "r²SCAN finite-difference Γ-point phonons with their ground state, 3 runs (16 atoms, 490 k-points, spin-polarised): 17 to 32 min each on 16 vCPUs (Intel Xeon), summing to 71 min.", "Together these used 20 vCPU-hours."]}}